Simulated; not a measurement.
{"material": "amorphous SiO₂/largely crystalline HfO₂ with an oxide layer of 75% W and 25% Pb", "family": "dipole layers between amorphous silica and largely crystalline hafnia", "design": {"dopant": "Pb", "codopant": "W", "share": 75}, "added_cations_1e14_per_cm2": {"Pb": 1.81, "W": 5.44}, "method": "Learned potentials made this structure. NEP89 quenched the two films, and PET-MAD relaxed them, and then, with every mass set to 25 u, melted the middle of the stack at 5000 K, held it at 3200 K for 4.5 ps, cooled it to 1400 K in 9 ps and then to 100 K, and relaxed it. r²SCAN at 500 eV (PAW, Γ point, dipole correction) then relaxed it for up to 12 steps, towards 0.12 eV/Å. Atoms tagged 0 stayed where the potentials put them, and those tagged 2 moved as one body. The undoped stacks' and crystalline oxides' values were calculated beforehand in the DFT code, with the same PAW files. A threshold shift is the vacuum step of a blank, which is the same stack with a layer of HfO₂, less this stack's.", "check_against_measurements": "This method missed its check: for six elements, differences between mean shifts were 0.32 V off, where 0.25 was allowed and predicting no change gives 0.44. That supports a large change's direction, and not its size. The other quantities are unchecked. No measured shift was compared for Pb. No measured shift was compared for W.", "limits": "There is no silicon channel, gate metal or fixed charge, and the layer was put at the interface by hand. The potentials have no explicit long-range electrostatics. PET-MAD's energies favour large dipoles more than r²SCAN's do, so it probably exaggerates differences between layers. The slab's free faces can set its gap. The melt's height is fixed by an assumed volume for each oxide, which the added thickness mostly repeats.", "note": "This is one small glass. Its step scatters from glass to glass by 0.6 to 1.2 V, depending on the layer, so only the mean of many is a prediction. A state's shares are as the DFT code divides it among the atoms, and another division would give other shares.", "zero_of_the_shifts": "The blank only adds HfO₂ to HfO₂, which should shift nothing, yet its vacuum step lies 0.26 ± 0.05 V from that of the stack with no layer, for an unknown cause. So the zero of these shifts is unsure by about that much, and those from the blank were mostly more negative than the measured ones.", "threshold_shift_of_all_cells_V": {"mean": -0.523, "standard_error": 0.065, "cells": 128, "mean_from_the_stack_with_no_layer": -0.258}, "r2SCAN": {"vacuum_step_hafnia_less_silica_eV": -1.168, "slab_gap_eV": 2.339, "highest_filled_state_shares": {"O": 0.96, "Si": 0.0, "Hf": 0.04, "W": 0.0, "Pb": 0.0}, "lowest_empty_state_shares": {"O": 0.39, "Si": 0.0, "Hf": 0.03, "W": 0.57, "Pb": 0.0}, "threshold_shift_V": 0.4, "largest_force_left_eV_per_angstrom": 0.102, "dopants": {"Pb": {"effective_coordination_number": 3.88, "oxygen_bond_angstrom": 2.404, "share_of_its_oxygens_on_Si": 0.62, "share_of_its_oxygens_on_Hf": 0.25}, "W": {"effective_coordination_number": 4.63, "oxygen_bond_angstrom": 1.84, "share_of_its_oxygens_on_Si": 0.11, "share_of_its_oxygens_on_Hf": 0.7}}, "Si_O_Si_bridges": 44, "oxygens_on_one_Si": 8, "O_O_bonds": 0}, "structure_from_the_learned_potentials": {"cell_angstrom": [10.5, 10.5, 30.0], "elements": "O Si Si O O Si Si O O Si O O O O O O Si Si O O O O O Si O O O O O Si O O Si Si Si O O O O O Si O Si O O Si O Si O O O O O O Si Si Si O Si O Si O O O O O Si Si Si O O O O O Hf O O O O O Hf O Hf O Hf O O O O Hf O O O O O Hf O Hf Hf O Hf O O Hf Hf O O O O Hf O O Hf O O Hf Hf O Hf Hf O Hf Hf O O O Hf O O O O Hf O Hf O O Hf Hf O O O O O O O W W O W O O O W O O O O Pb W Pb O O O O O O O O W O O O", "tags": "1000100101101101111100110000111110100111001011001001100111001011001001112222122121212212112222211222212112121122122112121111112121122112221111111111111111111111111111111111", "positions_angstrom": [[1.849, 2.434, 10.696], [0.858, 0.258, 6.389], [0.683, 7.931, 6.041], [0.767, 7.976, 7.671], [8.246, 2.275, 10.546], [5.648, 7.048, 6.296], [1.409, 3.101, 6.454], [4.609, 6.192, 12.618], [6.904, 7.275, 5.244], [2.822, 2.263, 12.015], [0.593, 8.148, 11.778], [8.52, 2.298, 7.917], [4.355, 2.111, 11.396], [4.526, 10.211, 10.311], [2.857, 6.079, 7.761], [2.361, 1.064, 12.937], [3.401, 7.14, 13.287], [4.714, 1.292, 10.014], [8.694, 7.485, 11.171], [2.11, 8.966, 9.805], [10.346, 3.455, 6.196], [1.143, 9.414, 5.507], [2.854, 3.702, 12.802], [9.719, 8.734, 11.148], [4.306, 6.373, 5.64], [8.108, 4.556, 6.695], [7.948, 8.412, 7.328], [8.141, 2.042, 5.443], [6.652, 0.055, 11.698], [7.46, 2.489, 9.166], [7.118, 3.956, 16.48], [2.119, 6.477, 10.334], [5.469, 6.586, 11.26], [8.178, 8.204, 5.707], [5.92, 9.519, 10.748], [1.36, 10.481, 7.912], [1.685, 6.778, 5.513], [3.653, 1.73, 8.894], [6.678, 9.244, 9.344], [3.141, 8.281, 12.168], [8.206, 0.493, 5.997], [6.148, 6.028, 7.444], [9.617, 3.956, 13.134], [6.993, 0.261, 7.092], [2.062, 6.236, 13.181], [2.011, 7.944, 11.045], [1.627, 2.932, 8.041], [8.802, 3.104, 6.52], [10.026, 9.256, 9.628], [5.395, 8.51, 7.025], [6.852, 3.969, 8.946], [9.238, 4.924, 11.827], [4.645, 6.426, 9.876], [9.749, 0.4, 6.511], [2.838, 5.842, 6.167], [2.567, 2.84, 9.303], [8.349, 5.928, 10.845], [6.796, 5.674, 11.32], [6.639, 9.308, 7.76], [1.596, 1.596, 5.821], [2.065, 4.737, 13.786], [2.412, 4.269, 5.881], [5.825, 8.12, 11.51], [6.152, 1.545, 9.329], [9.667, 7.594, 5.518], [8.064, 9.692, 5.002], [3.222, 5.831, 9.33], [0.899, 9.18, 8.762], [7.376, 5.182, 8.012], [8.381, 5.85, 9.183], [0.507, 4.356, 13.905], [3.308, 4.252, 9.552], [4.561, 6.548, 23.186], [4.231, 8.298, 24.997], [3.082, 10.048, 24.571], [7.039, 4.798, 24.951], [9.088, 6.067, 20.54], [9.484, 8.301, 24.994], [7.082, 10.052, 22.992], [9.436, 8.172, 18.238], [0.418, 1.299, 23.465], [0.779, 3.522, 19.161], [5.675, 4.798, 23.473], [8.196, 8.612, 20.555], [3.085, 3.048, 24.569], [1.787, 4.804, 24.947], [9.314, 10.003, 12.062], [7.088, 6.542, 22.99], [4.34, 2.28, 14.863], [8.903, 8.636, 16.365], [4.558, 3.048, 23.178], [4.557, 10.051, 23.187], [9.809, 6.552, 23.182], [1.786, 1.299, 24.937], [9.483, 4.804, 24.998], [1.642, 9.984, 20.845], [9.1, 5.124, 17.952], [8.338, 6.549, 24.574], [5.673, 1.301, 23.476], [9.481, 1.294, 24.993], [8.336, 3.05, 24.58], [4.617, 10.067, 16.078], [1.833, 3.052, 22.985], [1.766, 2.894, 20.809], [4.69, 1.479, 19.611], [7.088, 3.049, 22.993], [0.041, 10.17, 19.491], [9.809, 3.053, 23.189], [2.91, 0.98, 20.3], [8.204, 1.155, 12.15], [9.802, 10.049, 23.176], [7.042, 8.298, 24.943], [1.897, 6.744, 20.932], [1.833, 10.046, 22.984], [1.837, 6.548, 22.985], [7.247, 2.781, 20.9], [7.225, 6.672, 20.854], [4.227, 1.303, 24.997], [0.954, 7.991, 17.852], [3.085, 6.548, 24.572], [0.969, 4.833, 21.317], [4.36, 8.352, 19.654], [4.88, 4.76, 19.452], [6.082, 3.016, 19.262], [0.842, 6.348, 19.189], [7.444, 9.788, 15.401], [0.424, 4.803, 23.47], [3.149, 8.556, 21.212], [1.79, 8.301, 24.942], [8.933, 3.581, 20.269], [0.607, 8.238, 21.354], [8.336, 10.048, 24.573], [7.039, 1.303, 24.952], [7.235, 5.927, 16.986], [3.64, 3.395, 20.23], [4.229, 4.794, 24.992], [0.422, 8.302, 23.466], [5.671, 8.3, 23.473], [8.451, 4.002, 14.292], [8.2, 0.917, 20.361], [6.174, 4.805, 21.245], [5.723, 1.43, 21.322], [0.668, 1.307, 21.401], [7.281, 1.738, 13.92], [4.066, 4.966, 17.61], [10.003, 4.868, 19.442], [3.739, 6.372, 16.449], [9.287, 1.895, 16.011], [7.798, 2.56, 15.482], [6.514, 6.087, 18.964], [6.553, 1.382, 16.531], [3.724, 7.519, 14.802], [3.727, 1.226, 16.097], [3.891, 1.963, 17.698], [2.023, 0.963, 15.857], [1.947, 6.645, 16.716], [5.3, 10.152, 18.758], [5.301, 4.328, 14.076], [8.78, 9.933, 19.545], [0.598, 0.489, 14.025], [2.304, 8.923, 18.966], [4.239, 7.609, 17.63], [9.784, 2.375, 12.783], [6.719, 8.254, 17.245], [3.116, 4.85, 15.047], [5.744, 8.037, 21.093], [8.512, 6.838, 15.816], [5.589, 6.0, 15.795], [6.345, 9.997, 16.833], [0.323, 8.904, 16.154], [8.055, 10.293, 17.881], [3.715, 6.35, 20.021]]}, "structure_after_r2SCAN": {"cell_angstrom": [10.5, 10.5, 30.0], "elements": "O Si Si O O Si Si O O Si O O O O O O Si Si O O O O O Si O O O O O Si O O Si Si Si O O O O O Si O Si O O Si O Si O O O O O O Si Si Si O Si O Si O O O O O Si Si Si O O O O O Hf O O O O O Hf O Hf O Hf O O O O Hf O O O O O Hf O Hf Hf O Hf O O Hf Hf O O O O Hf O O Hf O O Hf Hf O Hf Hf O Hf Hf O O O Hf O O O O Hf O Hf O O Hf Hf O O O O O O O W W O W O O O W O O O O Pb W Pb O O O O O O O O W O O O", "tags": "1000100101101101111100110000111110100111001011001001100111001011001001112222122121212212112222211222212112121122122112121111112121122112221111111111111111111111111111111111", "positions_angstrom": [[1.881, 2.362, 10.644], [0.858, 0.258, 6.389], [0.683, 7.931, 6.041], [0.767, 7.976, 7.671], [8.261, 2.304, 10.542], [5.648, 7.048, 6.296], [1.409, 3.101, 6.454], [4.621, 6.13, 12.496], [6.904, 7.275, 5.244], [2.855, 2.229, 11.961], [0.635, 8.116, 11.763], [8.52, 2.298, 7.917], [4.389, 2.098, 11.348], [4.559, 10.201, 10.291], [2.857, 6.079, 7.761], [2.426, 1.035, 12.904], [3.468, 7.105, 13.208], [4.747, 1.278, 9.973], [8.729, 7.463, 11.165], [2.125, 8.956, 9.785], [10.346, 3.455, 6.196], [1.143, 9.414, 5.507], [2.862, 3.686, 12.697], [9.759, 8.703, 11.149], [4.306, 6.373, 5.64], [8.108, 4.556, 6.695], [7.948, 8.412, 7.328], [8.141, 2.042, 5.443], [6.707, 0.051, 11.677], [7.473, 2.496, 9.163], [7.237, 3.878, 16.406], [2.168, 6.457, 10.325], [5.514, 6.576, 11.19], [8.178, 8.204, 5.707], [5.953, 9.517, 10.742], [1.36, 10.481, 7.912], [1.685, 6.778, 5.513], [3.698, 1.724, 8.841], [6.708, 9.232, 9.341], [3.188, 8.269, 12.123], [8.206, 0.493, 5.997], [6.148, 6.028, 7.444], [9.684, 3.937, 13.085], [6.993, 0.261, 7.092], [2.111, 6.226, 13.158], [2.047, 7.927, 11.017], [1.627, 2.932, 8.041], [8.802, 3.104, 6.52], [10.036, 9.255, 9.636], [5.395, 8.51, 7.025], [6.852, 3.969, 8.946], [9.302, 4.91, 11.778], [4.693, 6.418, 9.807], [9.749, 0.4, 6.511], [2.838, 5.842, 6.167], [2.601, 2.818, 9.27], [8.398, 5.911, 10.82], [6.841, 5.664, 11.284], [6.639, 9.308, 7.76], [1.596, 1.596, 5.821], [2.132, 4.712, 13.723], [2.412, 4.269, 5.881], [5.853, 8.106, 11.485], [6.188, 1.529, 9.309], [9.667, 7.594, 5.518], [8.064, 9.692, 5.002], [3.256, 5.81, 9.311], [0.899, 9.18, 8.762], [7.376, 5.182, 8.012], [8.408, 5.839, 9.161], [0.57, 4.338, 13.87], [3.337, 4.231, 9.54], [4.859, 6.424, 22.932], [4.529, 8.174, 24.743], [3.38, 9.924, 24.317], [7.338, 4.674, 24.697], [9.357, 5.915, 20.318], [9.782, 8.177, 24.74], [7.38, 9.928, 22.737], [9.61, 8.024, 17.955], [0.717, 1.174, 23.211], [1.076, 3.436, 18.889], [5.973, 4.674, 23.218], [8.465, 8.489, 20.281], [3.383, 2.924, 24.315], [2.086, 4.68, 24.693], [9.366, 9.963, 12.073], [7.386, 6.418, 22.735], [4.501, 2.223, 14.685], [9.1, 8.549, 16.091], [4.856, 2.924, 22.924], [4.855, 9.927, 22.932], [10.108, 6.428, 22.927], [2.084, 1.174, 24.683], [9.781, 4.68, 24.744], [1.905, 9.864, 20.586], [9.35, 5.02, 17.705], [8.636, 6.425, 24.32], [5.971, 1.176, 23.222], [9.779, 1.17, 24.739], [8.635, 2.925, 24.325], [4.783, 9.988, 15.862], [2.131, 2.928, 22.731], [2.031, 2.768, 20.551], [4.961, 1.368, 19.394], [7.387, 2.925, 22.739], [0.304, 9.994, 19.182], [10.107, 2.928, 22.935], [3.181, 0.868, 20.076], [8.284, 1.135, 12.104], [10.101, 9.924, 22.922], [7.34, 8.174, 24.689], [2.152, 6.62, 20.678], [2.131, 9.922, 22.73], [2.135, 6.424, 22.73], [7.527, 2.678, 20.645], [7.518, 6.561, 20.616], [4.526, 1.179, 24.743], [1.152, 7.932, 17.645], [3.383, 6.423, 24.318], [1.228, 4.705, 21.061], [4.632, 8.216, 19.46], [5.148, 4.638, 19.234], [6.345, 2.898, 19.027], [1.075, 6.259, 18.954], [7.545, 9.658, 15.154], [0.722, 4.678, 23.216], [3.416, 8.44, 20.985], [2.088, 8.176, 24.687], [9.224, 3.429, 19.99], [0.876, 8.124, 21.104], [8.634, 9.924, 24.319], [7.337, 1.179, 24.698], [7.45, 5.879, 16.764], [3.917, 3.272, 20.016], [4.528, 4.67, 24.738], [0.721, 8.178, 23.212], [5.969, 8.176, 23.219], [8.489, 3.979, 14.204], [8.472, 0.794, 20.056], [6.474, 4.676, 20.999], [6.026, 1.301, 21.07], [0.922, 1.181, 21.127], [7.394, 1.696, 13.853], [4.29, 4.844, 17.42], [10.27, 4.747, 19.183], [3.951, 6.26, 16.28], [9.461, 1.918, 15.894], [7.911, 2.488, 15.428], [6.756, 5.998, 18.744], [6.731, 1.263, 16.409], [3.902, 7.473, 14.689], [3.906, 1.155, 15.916], [4.124, 1.876, 17.512], [2.189, 0.922, 15.751], [2.165, 6.586, 16.554], [5.55, 10.031, 18.529], [5.452, 4.267, 13.851], [9.027, 9.803, 19.254], [0.664, 0.486, 14.005], [2.558, 8.791, 18.751], [4.482, 7.497, 17.446], [9.874, 2.361, 12.717], [6.935, 8.129, 17.043], [3.254, 4.786, 14.92], [6.031, 7.92, 20.875], [8.714, 6.75, 15.555], [5.786, 5.915, 15.574], [6.507, 9.859, 16.626], [0.523, 8.845, 15.935], [8.296, 10.165, 17.586], [3.984, 6.22, 19.824]]}, "run_times": ["melt and quench of 2 cells with the learned potential PET-MAD, 64 runs (172 atoms): 2,232 to 5,396 s each on 4 vCPUs (AMD EPYC, Intel Xeon).", "r²SCAN relaxation, 128 runs (172 atoms): 120 to 1,000 s each on 16 vCPUs (AMD EPYC, Intel Xeon).", "HSE06 single point, 4 runs (172 atoms): 479 to 562 s each on 16 vCPUs (AMD EPYC)."]}